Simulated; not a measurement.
{"formula": "CeInSe2", "space_group": "R-3m", "property": "effective masses", "method": {"name": "r²SCAN+rVV10 without spin–orbit coupling or phonons, as the bare bands' conductivity masses, averaged over each edge's carriers at 300 K", "program": "The DFT code and BoltzTraP2 26.3.1"}, "notes": ["A carrier's mass is the harmonic mean over directions.", "The distance to the next band is the least at one k-point, among the states within 0.1 eV of the edge.", "The masses are averaged over magnetic domains.", "Spin–orbit coupling on its heavy atoms can change the masses markedly.", "The moments are held in their order, which a real crystal may have lost at 300 K. Another order, even of nearly the same energy, can halve or double a heavy mass.", "Values are capped at 50 mₑ. A heavier mass is only rough, and the interpolation's noise can make it far too light.", "The magnetic cell is 4 times as large as the crystal's primitive cell. That folds the bands, so the next band can be the same one, brought from another wavevector.", "The remaining notes are on the crystal's structure and ground state.", "r²SCAN leaves the 4f electron of trivalent Ce at the Fermi level, which can make an insulator a metal. A partly filled 4f shell has several states in r²SCAN, and a calculation can end in one that is up to 0.1 eV per atom above the lowest.", "r²SCAN+rVV10 can choose the wrong magnetic order, or give one to a crystal that really has none."], "caution": "Some of these results are doubtful; see the notes after them.", "values": {"electron_mass_mₑ": 13, "electron_masses_by_direction_mₑ": {"in the ab plane": 12, "along c": 18}, "electron_density_of_states_mass_mₑ": 15, "effective_density_of_conduction_states_at_300_K_per_cm3": 1.5e+21, "distance_to_the_next_conduction_band_of_its_spin_eV": 0.0, "hole_mass_mₑ": "over 50", "hole_masses_by_direction_mₑ": {"in the ab plane": "over 50", "along c": "over 50"}, "hole_density_of_states_mass_mₑ": 25, "effective_density_of_valence_states_at_300_K_per_cm3": 3.2e+21, "distance_to_the_next_valence_band_of_its_spin_eV": 0.0}, "structure": {"cell": {"a": 4.303, "c": 22.853}, "sites": [["Ce", "3a", 0, 0, 0], ["In", "3b", 0, 0, 0.5], ["Se", "6c", 0, 0, 0.2612]], "relaxed_in": "r²SCAN+rVV10", "starting_structure": "a calculated one from the Open Quantum Materials Database"}, "ground_state": {"method": "r²SCAN+rVV10", "program": "dft", "energy_above_hull_meV_per_atom": 81, "magnetic_order": "antiferromagnetic", "kind_of_order_is_decided_in_this_method": false}, "notes_on_the_results": {"notes": ["Holes: 76 mₑ in the ab plane and 1400 along c, with a harmonic mean of 110. Their density-of-states mass, with all bands and valleys, is 25.2 mₑ. At the edge's own wavevector, the next band of its spin lies 0.04 eV lower. Among the states within 0.1 eV of the edge, that vertical distance falls to zero.", "HSE06 puts a band edge in another valley, so the masses may differ from these.", "The conduction band may be cerium's 4f, which r²SCAN misplaces.", "The remaining notes are on the crystal's structure and ground state.", "The magnetic order is undecided, since the lowest states are too close to rank with confidence.", "The gap depends on the order: in r²SCAN+rVV10 and on the same k-points, another state, with a net moment of 1.0 μB per formula unit, has a gap that is 0.05 eV narrower.", "Beside the open 4f shell of trivalent Ce, the gap in r²SCAN+rVV10 usually opens at the 4f levels, and one of this size was typically a third of HSE06's in our tests."], "on_the_method": {"known_error": "We have no test on magnets or on bands as narrow as its electrons' and holes', whose masses depend strongly on the functional, and whose real carriers often hop as small polarons."}}, "run_times": {"this_property": ["r²SCAN+rVV10 single point with band energies, 6 runs (16 atoms, 128 k-points, spin-polarised): from 52 s (bands at 1 k-point) to 12 min (bands at 320 k-points) on 16 vCPUs, summing to 33 min.", "BoltzTraP2, band interpolation and Boltzmann transport (16 atoms, 22 bands, 388 irreducible k-points): 6 s on 4 vCPUs (AMD EPYC).", "Together these used 8.9 vCPU-hours."]}}